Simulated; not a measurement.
{"formula": "TiCu6Al6", "space_group": "Immm", "property": "magnetic moments under pressure", "method": {"name": "r²SCAN, from cells of slightly less and more volume with the shape and atoms relaxed, at 0 K", "program": "dft", "known_error": "In our tests of r²SCAN on three strongly magnetic metals, the net moment's fall with pressure was within 12% of the measured one in two of them, but three times too small in YFe₂, and in 29 crystals whose d ln m/d ln V was 1 or more, another meta-GGA found no magnetic order in half, and typically differed by a factor of two in the rest."}, "notes": ["The remaining notes are on the crystal's structure and ground state.", "r²SCAN can give a metal moments that are too large, or that the real one lacks, and can choose the wrong order."], "values": {"log_moment_slope_with_log_volume": 1.88, "hydrostatic_bulk_modulus_GPa": 135}, "structure": {"cell": {"a": 4.961, "b": 8.382, "c": 8.46}, "sites": [["Ti", "2a", 0, 0, 0], ["Cu", "4h", 0, 0.2615, 0.5], ["Cu", "8k", 0.25, 0.25, 0.25], ["Al", "4g", 0, 0.3405, 0], ["Al", "4i", 0, 0, 0.3406], ["Al", "4j", 0.5, 0, 0.1784]], "relaxed_in": "r²SCAN", "starting_structure": "a guess, made by putting other elements into another crystal's structure, and relaxing or resizing it with learned potentials"}, "ground_state": {"method": "r²SCAN", "program": "dft", "energy_above_hull_meV_per_atom": 0, "magnetic_order": "antiferromagnetic"}, "notes_on_the_results": {"notes": ["With 2% less and more volume (steps of 0.02 in ln V), and the shape and atoms relaxed, in the same magnetic order, the pressure changes by +2.82 and −2.58 GPa, which is a bulk modulus of 135 GPa. Each 1% of volume changes a by 0.37%, b by 0.31% and c by 0.32%.", "The integral of the spin density's size, which is 0.10 μB per atom, changes by −3.66% when squeezed and by +3.86% when stretched, so d ln m/d ln V is 1.88."]}, "run_times": {"this_property": ["r²SCAN relaxation in a fixed cell, 6 runs (26 atoms, 250 k-points, spin-polarised): from 56 s (2 steps) to 2.0 min (4 steps) on 16 vCPUs (Intel Xeon), summing to 8.8 min."]}}